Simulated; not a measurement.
{"formula": "TaNi2Cu", "space_group": "I4/mmm", "property": "relaxed structure and formation energy", "method": {"name": "r²SCAN", "program": "dft", "known_error": "On alloys and other crystals with few anions or none in our tests, it missed measured formation enthalpies by 0.05 eV per atom and volumes by 1.5% on average. Its competing phases and elements may have used any of our builds. Put on one zero, their energies agreed within 0.13 meV per atom in nine of ten, but about one magnetic run in fifty ended in another state."}, "notes": ["A learned potential took the relaxation's first steps, and DFT finished it. No distortion of lower symmetry was looked for, except any that an order of spins or orbitals brings, so the crystal may be unstable against one.", "The values with spin–orbit coupling rest on a further run, with no atom moved. All the others leave it out.", "The hull is built from a list of measured and predicted phases of these elements, in the same method. Most of those were relaxed by a learned potential and then loosely by DFT, which in a few left the potential's cell as it was.", "In our tests the cohesive energies of 22 transition metals missed by 0.4 eV per atom on average, and a compound carries its elements' errors in proportion.", "The states at the Fermi level are averaged over about 0.1 eV.", "The formation energy is relative to bcc Ta, ferromagnetic fcc Ni and fcc Cu.", "Our list of phases has no other structure of this formula, so none was compared."], "values": {"formation_energy_eV_per_atom": -0.187, "energy_above_hull_meV_per_atom": 55, "cohesive_energy_eV_per_atom": 5.48, "band_gap_eV": 0.0, "states_at_fermi_level_per_eV_per_atom": 0.58, "unenhanced_sommerfeld_coefficient_mJ_per_K2_per_mol_of_atoms": 1.36, "density_g_per_cm3": 12.17, "volume_Å3_per_atom": 12.35, "magnetic_order": "none", "formation_energy_with_spin_orbit_eV_per_atom": -0.193, "band_gap_with_spin_orbit_eV": 0.0, "states_at_fermi_level_with_spin_orbit_per_eV_per_atom": 0.56, "dimensions_of_bonding": 3, "is_polar": false, "nearest_neighbours_Å": {"Ni–Cu": 2.58, "Ta–Ni": 2.58}, "neighbours": {"Ta": "8 Ni at 2.58 Å and 4 Cu at 2.63 Å [cuboctahedron]", "Ni": "4 Ta at 2.58 Å, 4 Cu at 2.58 Å and 4 Ni at 2.63 Å [cuboctahedron]", "Cu": "8 Ni at 2.58 Å and 4 Ta at 2.63 Å [cuboctahedron]"}, "shortest_distances_of_other_pairs_Å": {"Ta–Ta": 3.72, "Cu–Cu": 3.72}, "lowest_mixture_of_other_formulas": [{"formula": "TaNi3", "space_group": "I4/mmm", "share_of_atoms": 0.6, "formation_energy_eV_per_atom": -0.341, "structure_is_from": "the Materials Project"}, {"formula": "Cu", "share_of_atoms": 0.25}, {"formula": "Ta2Ni", "space_group": "I4/mcm", "share_of_atoms": 0.15, "formation_energy_eV_per_atom": -0.253, "structure_is_from": "the Materials Project"}], "energy_above_that_mixture_meV_per_atom": 55}, "structure": {"cell": {"a": 3.715, "c": 7.158}, "sites": [["Ta", "2a", 0, 0, 0], ["Ni", "4d", 0, 0.5, 0.25], ["Cu", "2b", 0, 0, 0.5]], "relaxed_in": "r²SCAN", "before_relaxation": {"source": "a calculated one from the Alexandria database", "space_group": "I4/mmm", "cell": {"a": 3.745, "c": 7.268}, "sites": [["Ta", "2a", 0, 0, 0], ["Ni", "4d", 0, 0.5, 0.25], ["Cu", "2b", 0, 0, 0.5]]}}, "notes_on_the_results": {"notes": ["No lower state came from starting with parallel or opposed spins."]}, "run_times": {"relaxation_and_ground_state": ["The learned potential PET-OMat, first guess at the structure, which DFT may not use (4 atoms): 11 s on 4 vCPUs (AMD EPYC).", "r²SCAN single point, 11 runs: from 5 s (4 atoms, 800 k-points, light settings) to 29 s (8 atoms, 432 k-points, spin-polarised, light settings) on 4 vCPUs (Intel Xeon), summing to 2.6 min.", "r²SCAN relaxation (4 atoms, 800 k-points, 5 steps): 6 s on 4 vCPUs (Intel Xeon).", "r²SCAN relaxation (4 atoms, 4,500 k-points, 6 steps): 18 s on 16 vCPUs (Intel Xeon).", "r²SCAN single point with band energies (4 atoms, 864 k-points, bands at 392 k-points): 14 s on 4 vCPUs (Intel Xeon).", "r²SCAN single point with density of states (4 atoms, 3,456 k-points): 16 s on 4 vCPUs (Intel Xeon).", "r²SCAN+SOC single point with density of states (4 atoms, 3,456 k-points): 17 s on 16 vCPUs (Intel Xeon).", "Together these used 23 vCPU-minutes."]}}